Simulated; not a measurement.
{"material": "4 layers of H-MoTe₂, stacked as AbA BcB CbC BcB", "series": ["4 layers of H-MoTe₂: the stacking changes"], "method": "Plane-wave PAW DFT in VASP, with static nuclei and a dipole correction, for a free-standing stack. It's relaxed in r²SCAN+rVV10 at 380 eV and 12×12 k-points, and again in each of rev-vdW-DF2, optB86b-vdW and LDA, on that method's own lattice. The lattice is the lone layer's. HSE06-D3(BJ) gives single points on the r²SCAN+rVV10 structures, at 350 eV and 6×6 k-points. Levels are generalised Kohn–Sham ones, on the mesh and the lines of symmetry, or for HSE06 on its mesh and at the main method's edges and valleys. Spin–orbit coupling is left out unless it's named, and starts with spin were tried in r²SCAN+rVV10. Each layer's type of structure is assumed, and it may never have been made in that form. The stacking is chosen, and keeps its threefold symmetry. It needn't be the lowest. The FFT grids are set by hand, so that compared runs share them, and VASP warns wherever one is under its accurate size.", "definitions": "A stacking's letters are its planes' sites from the bottom, with capitals for the anions and a space between layers. Two layers are parallel if the sites run the same way from the first plane of each to its second. The binding energy is against the layers alone on the same lattice, per area of one interface, and a spacing is between the facing planes of atoms. The potential's step is the electrostatic potential in the vacuum above less that below, and so is positive where the dipole points up. An electron's vacuum level is that much higher below than above. The polarisation is the dipole per area, which is ε₀ times the step. The moved electrons are those that cross the middle of a gap as the layers are put together.", "known_errors": ["Against measurements, r²SCAN+rVV10's mean absolute error, as a share of their mean, is 16% for the steps of BN's and four dichalcogenides' parallel stacks of 2 to 6 layers (chiefly Wang et al., arXiv:2108.07659, and Cao et al., arXiv:2407.20303; 14 values, mostly too low; 18% in changes between like cases, with 13 of 16 the right way; mark met); 0.3% for hexagonal layers' lattice constants, against their bulk crystals' (11 values, mostly too high; 2.2% in changes between like cases, with 53 of 53 the right way; mark met); 1.6% for the distances between layers' middles, against their bulk crystals' (13 values, mostly too high; 3.4% in changes between like cases, with 67 of 67 the right way; mark met). The marks are our own, and were set beforehand.", "r²SCAN+rVV10's steps are 10% off measured ones in bilayers and 20% in thicker stacks, for BN and dichalcogenides. It puts MoS₂'s above those of WS₂, MoSe₂ and WSe₂, where the one study of all four puts it lowest.", "The LDA has no long-range dispersion. Its binding energies in an early sample of bilayers differ from r²SCAN+rVV10's by 34% (144 cases, mostly below, and 50% at worst).", "Band edges and gaps weren't checked against measurements. These methods' gaps, HSE06's included, are usually under a free layer's quasiparticle gap."], "layers": [{"layer": "H-MoTe₂", "structure": "trigonal prismatic (H)", "r²SCAN+rVV10": {"own_lattice_constant_A": 3.536, "strain_percent": 0.0, "size_of_its_own_step_V": 0.0}}], "each_layer_against_the_one_below": ["parallel", "antiparallel", "antiparallel"], "lattice_constant_A": {"r²SCAN+rVV10": 3.536, "LDA": 3.465}, "spacings_from_the_bottom_A": {"r²SCAN+rVV10": [3.569, 3.524, 3.529], "LDA": [3.335, 3.291, 3.285]}, "potential's_step_mV": {"r²SCAN+rVV10": -52.2, "LDA": -70.0, "HSE06-D3(BJ)": -52.3}, "methods_agree_on_its_sign": "yes", "polarisation_pC_per_m": {"r²SCAN+rVV10": -0.462, "LDA": -0.62, "HSE06-D3(BJ)": -0.463}, "rise_of_the_mean_potential_at_the_atoms_from_each_layer_to_the_next_mV": {"r²SCAN+rVV10": [-43.0, -1.1, -6.7], "LDA": [-51.4, -2.6, -13.3], "HSE06": [-41.8, -0.8, -8.5]}, "electrons_moved_up_across_each_gap_1e12_per_cm2": {"r²SCAN+rVV10": [1.43, -0.02, 0.12]}, "gap_eV": {"r²SCAN+rVV10": 0.992, "LDA": 0.744, "HSE06": 1.321}, "valence_and_conduction_edges_against_the_vacuum_above_eV": {"r²SCAN+rVV10": [-4.991, -4.0], "LDA": [-4.982, -4.238], "HSE06": [-5.143, -3.822]}, "their_places": {"r²SCAN+rVV10": ["Γ, with 5%, 35%, 47% and 12% on the layers from the bottom", "0.60 of the way from Γ to K, with 15%, 33%, 37% and 15% on the layers from the bottom"], "HSE06": ["Γ, with 5%, 35%, 47% and 12% on the layers from the bottom", "0.60 of the way from Γ to K, with 14%, 33%, 38% and 15% on the layers from the bottom"]}, "r²SCAN+rVV10_structure": {"cell_A": [[3.0624, -1.7681, 0.0], [3.0624, 1.7681, 0.0], [0.0, 0.0, 38.0]], "fractional_positions": {"Te": "0.0000 0.0000 0.1706; 0.0000 0.0000 0.2653; 0.3333 0.3333 0.3592; 0.3333 0.3333 0.4539; 0.6667 0.6667 0.5466; 0.6667 0.6667 0.6413; 0.3333 0.3333 0.7342; 0.3333 0.3333 0.8289", "Mo": "0.3333 0.3333 0.2179; 0.6667 0.6667 0.4065; 0.3333 0.3333 0.5940; 0.6667 0.6667 0.7816"}}, "run_times": ["r²SCAN+rVV10 relaxation in VASP, 3 runs (3 atoms): 44 to 109 s each on 8 vCPUs (AMD EPYC, Intel Xeon).", "r²SCAN+rVV10 relaxation in VASP (12 atoms): 724 s on 16 vCPUs (AMD EPYC).", "r²SCAN+rVV10 single point and bands in VASP (12 atoms): 191 s on 32 vCPUs (Intel Xeon).", "rev-vdW-DF2 relaxation in VASP, 3 runs (3 to 12 atoms): 63 to 454 s each on 8 vCPUs (AMD EPYC).", "rev-vdW-DF2 single point and bands in VASP (12 atoms): 194 s on 16 vCPUs (AMD EPYC).", "rev-vdW-DF2 single point and bands with spin–orbit coupling in VASP (12 atoms): 655 s on 32 vCPUs (Intel Xeon).", "optB86b-vdW relaxation in VASP, 3 runs (3 to 12 atoms): 58 to 469 s each on 8 vCPUs (AMD EPYC).", "optB86b-vdW single point and bands in VASP (12 atoms): 169 s on 16 vCPUs (AMD EPYC).", "LDA relaxation in VASP, 3 runs (3 to 12 atoms): 35 to 866 s each on 8 vCPUs (AMD EPYC).", "LDA single point and bands in VASP (12 atoms): 217 s on 16 vCPUs (AMD EPYC).", "r²SCAN+rVV10 single points with spin in VASP (12 atoms): 1,077 s on 16 vCPUs (AMD EPYC).", "r²SCAN+rVV10 single points of the layers, together and alone, in VASP (12 atoms): 555 s on 16 vCPUs (AMD EPYC).", "HSE06-D3(BJ) single point in VASP (12 atoms): 1,098 s on 32 vCPUs (Intel Xeon)."]}